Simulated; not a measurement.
{"formula": "TiCr2", "space_group": "P6_3/mmc", "property": "the elastic constants, and the bulk, shear and Young's moduli", "method": {"name": "small strains, starting from the crystal as relaxed in revTPSS", "program": "VASP 6.6.1", "run_in": "revTPSS", "as_run": ["VASP strained the relaxed crystal, in revTPSS."], "in_general": "The cell is strained slightly along each independent direction, its atoms are relaxed, and the elastic constants are read from the stresses, in the ground state's own method and magnetic order. The moduli are Hill's means for a dense polycrystal at 0 K. They say how a perfect crystal gives at first, and nothing of when it yields or breaks. Our DFT code, VASP or ABINIT gives the forces and stresses, and our own scripts fit the constants to them. Outside our DFT code they also relax the atoms, and they correct VASP's stress for its cutoff."}, "notes": ["VASP strained the relaxed crystal, in revTPSS."], "structure": {"cell": {"a": 4.837, "c": 7.766}, "sites": [["Ti", "4f", "1/3", "2/3", 0.0605], ["Cr", "2a", 0, 0, 0], ["Cr", "6h", 0.8303, 0.6606, 0.25]], "relaxed_in": "revTPSS", "starting_structure": "a measured one from the Crystallography Open Database"}, "values": {"bulk_modulus_in_GPa": 216, "shear_modulus_in_GPa": 79, "Young's_modulus_in_GPa": 210}, "notes_on_the_results": {"notes": ["Elastic constants in GPa (atoms relaxed under strains of about 2%, x along a and y in the plane of a and b): C₁₁ = 344, C₁₂ = 152, C₁₃ = 159, C₃₃ = 320, C₄₄ = 62.4.", "A polycrystal, by Hill's mean: bulk modulus 216 GPa, shear modulus 78.6 GPa, Young's modulus 210 GPa, Poisson's ratio 0.34."]}, "run_times": {"this_calculation": ["The learned potential PET-OMat, finite-difference Hessian to precondition DFT's relaxation, 4 runs (12 atoms): 11 to 12 s each on 4 vCPUs (AMD EPYC), summing to 45 s.", "VASP, revTPSS relaxation in a fixed cell for the elastic constants, 2 runs (12 atoms, 1,152 k-points, 2 steps): 15 to 23 min each on 16 vCPUs (AMD EPYC).", "VASP, revTPSS relaxation in a fixed cell for the elastic constants, 2 runs (12 atoms, 1,152 k-points): 41 min (3 steps) and 47 min (4 steps) on 32 vCPUs (AMD EPYC).", "Together these used 57 vCPU-hours."]}}